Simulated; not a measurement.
{"material": "amorphous Sn₀.₉Si₀.₁O₂ on 4H-SiC", "family": "amorphous insulators on GaN and silicon carbide", "design": {"channel": "4H-SiC", "host": "Sn", "guest": "Si", "share": 0.1, "nitrogen": 0}, "what": "one cell of amorphous Sn₀.₉Si₀.₁O₂", "formula": "Sn33O74Si4", "method": "Quenched from the melt with the learned potential PET-MAD, which also gave the vibrations, and relaxed with its cell in r²SCAN (our DFT code). The gap with vibrations is from one snapshot, so its difference from the gap at rest is noisy. A gap is at Γ. It passes over one filled level for every 20 anions, and up to as many empty ones that are spread over fewer than ten atoms. The optical permittivity is from r²SCAN in VASP.", "check_against_measurements": {"summary": "Barriers for holes were compared with 18 photoemission values from three groups, mostly of simple oxides on GaN. A change of insulator within one group's values was 0.63 eV off, against 1.03 eV for predicting no change, but among the metal oxides alone it was hardly better than predicting no change. Barriers for electrons failed the same check (1.6 eV off, no better than no change), and oxynitrides, the interface's own dipole and the other properties are unchecked.", "properties": {"barrier for holes": {"bar": "missed, with an error in a change of 0.63 eV, where 0.5 was allowed and predicting no change gives 1.03", "least_change_taken_as_resolved": "0.65 eV"}}, "failed": {"barrier for electrons": "an error in a change of 1.63 eV, against a bar of 0.50 and 1.60 for predicting no change"}}, "known_limit": "Against 12 measured cases on GaN and SiC, ten of this method's conduction edges were within about 0.8 eV, as often high as low. MgO's was about 3 eV too low, and that of an oxide of Al and Ti 1.5 eV too high. So a change in the barrier for electrons between insulators was no better than predicting none.", "caveats": ["By our own rule, a cell is partly crystallised if its cations' strongest Bragg peak is over half a perfect crystal's. Glassy ones have 0.15 to 0.4 of it, and some lie between.", "The hybrid's gaps of these glasses can miss those of real films by about 2 eV either way. Silica's is 9.9 eV against a measured 8.9 (Afanas'ev and Stesmans, 2000), and MgO's barriers on GaN are 2.3 eV for holes and 0.1 for electrons, against a measured 1.2 and 2.8 (Supardan and colleagues, 2019)."], "quench_ps": 13.8, "partly_crystallised": false, "density_g_cm3": 5.21, "optical_permittivity_zz": 3.548, "gap_ev": {"r2scan": 1.789, "hse06": 2.816, "dielectric_dependent_pbe0": 3.851, "dielectric_dependent_pbe0_with_vibrations": 3.619}, "cations": {"Si": {"anions_around": 4.0, "median_bond_angstrom": 1.629}, "Sn": {"anions_around": 5.485, "median_bond_angstrom": 2.054}}, "largest_force_left_ev_angstrom": 0.036, "structure_from_learned_potential": {"lattice_angstrom": [[11.863, 0.0, 0.0], [0.0, 11.863, 0.0], [0.0, 0.0, 11.863]], "sites_fractional": [["O", 0.3426, 0.5074, 0.1619], ["Si", 0.5703, 0.5293, 0.925], ["O", 0.1276, 0.4772, 0.5221], ["O", 0.171, 0.3488, 0.7881], ["Sn", 0.0766, 0.3849, 0.6594], ["O", 0.7476, 0.9844, 0.8765], ["Sn", 0.5285, 0.9112, 0.4969], ["O", 0.9454, 0.4089, 0.236], ["O", 0.6036, 0.0407, 0.1594], ["Sn", 0.6847, 0.0772, 0.3127], ["O", 0.1178, 0.0681, 0.2054], ["O", 0.3864, 0.1999, 0.1129], ["O", 0.0437, 0.6221, 0.3811], ["Sn", 0.6315, 0.9795, 0.9979], ["O", 0.8104, 0.1289, 0.6488], ["O", 0.3372, 0.7264, 0.9986], ["O", 0.709, 0.696, 0.2505], ["Sn", 0.1585, 0.9646, 0.0793], ["Si", 0.3046, 0.4803, 0.2942], ["O", 0.8107, 0.8845, 0.559], ["O", 0.5778, 0.5998, 0.81], ["Si", 0.4321, 0.678, 0.3628], ["Sn", 0.0957, 0.77, 0.3086], ["O", 0.2309, 0.8564, 0.3562], ["Sn", 0.6582, 0.2021, 0.6011], ["O", 0.6419, 0.9313, 0.379], ["O", 0.957, 0.217, 0.3518], ["O", 0.4596, 0.7161, 0.2343], ["Sn", 0.7572, 0.6753, 0.0911], ["Sn", 0.818, 0.3705, 0.8115], ["O", 0.9762, 0.0444, 0.4886], ["O", 0.7304, 0.8583, 0.0898], ["O", 0.4723, 0.0107, 0.9115], ["O", 0.541, 0.1582, 0.7319], ["O", 0.5493, 0.076, 0.543], ["Sn", 0.4001, 0.1049, 0.6491], ["O", 0.8397, 0.0366, 0.245], ["Sn", 0.5582, 0.2135, 0.1496], ["O", 0.0592, 0.7205, 0.8609], ["Sn", 0.5837, 0.7636, 0.7839], ["O", 0.9933, 0.9222, 0.0368], ["Sn", 0.8759, 0.8945, 0.1601], ["Sn", 0.9246, 0.2105, 0.5322], ["O", 0.181, 0.428, 0.2865], ["O", 0.2339, 0.6993, 0.5963], ["O", 0.5265, 0.3724, 0.1196], ["O", 0.7939, 0.5121, 0.0943], ["Sn", 0.0445, 0.4481, 0.3734], ["Sn", 0.8152, 0.3263, 0.3207], ["O", 0.6979, 0.4389, 0.3412], ["O", 0.3395, 0.2065, 0.5338], ["O", 0.8587, 0.7154, 0.9552], ["O", 0.3761, 0.955, 0.5677], ["Sn", 0.2499, 0.8466, 0.5235], ["O", 0.4175, 0.2717, 0.9021], ["O", 0.6769, 0.3273, 0.722], ["O", 0.9785, 0.8905, 0.2992], ["O", 0.1427, 0.7952, 0.1417], ["O", 0.7536, 0.7355, 0.7332], ["O", 0.9643, 0.3403, 0.9654], ["O", 0.3271, 0.9682, 0.0616], ["O", 0.6069, 0.1614, 0.9916], ["O", 0.3154, 0.6018, 0.3593], ["Sn", 0.1338, 0.0142, 0.7889], ["O", 0.6415, 0.4132, 0.9158], ["O", 0.0198, 0.545, 0.6956], ["Sn", 0.9997, 0.0597, 0.3195], ["Sn", 0.4523, 0.2685, 0.4304], ["Sn", 0.9753, 0.9035, 0.5891], ["O", 0.7585, 0.1936, 0.4479], ["O", 0.9072, 0.3888, 0.4581], ["O", 0.5988, 0.6146, 0.035], ["O", 0.7838, 0.2216, 0.8795], ["O", 0.7217, 0.2254, 0.2219], ["O", 0.2938, 0.0884, 0.7794], ["Sn", 0.1141, 0.2734, 0.9236], ["Sn", 0.3741, 0.8643, 0.9184], ["Sn", 0.8596, 0.0865, 0.8105], ["Sn", 0.0801, 0.6429, 0.5673], ["O", 0.0253, 0.1466, 0.8318], ["O", 0.4365, 0.5101, 0.9608], ["O", 0.2103, 0.3549, 0.0313], ["O", 0.4259, 0.818, 0.7646], ["O", 0.8504, 0.5206, 0.8595], ["O", 0.5688, 0.3217, 0.5289], ["O", 0.5682, 0.8262, 0.9416], ["O", 0.1471, 0.9434, 0.633], ["O", 0.197, 0.9065, 0.9025], ["O", 0.965, 0.963, 0.7505], ["Sn", 0.9161, 0.6614, 0.7962], ["Sn", 0.5875, 0.2608, 0.8594], ["Si", 0.7485, 0.7704, 0.5964], ["Sn", 0.0285, 0.73, 0.0225], ["O", 0.7588, 0.6639, 0.5126], ["O", 0.5298, 0.6019, 0.4167], ["O", 0.1842, 0.1209, 0.973], ["O", 0.9539, 0.738, 0.6467], ["O", 0.6101, 0.8103, 0.6096], ["O", 0.0677, 0.8048, 0.4843], ["Sn", 0.3735, 0.3691, 0.0474], ["Sn", 0.4323, 0.6365, 0.0928], ["O", 0.9166, 0.3266, 0.6839], ["O", 0.0828, 0.2456, 0.5647], ["Sn", 0.3559, 0.1187, 0.9674], ["O", 0.3904, 0.3875, 0.3404], ["Sn", 0.6888, 0.5964, 0.3768], ["Sn", 0.9484, 0.4659, 0.0742], ["O", 0.4206, 0.7881, 0.446], ["O", 0.9187, 0.7298, 0.1623], ["O", 0.5288, 0.1691, 0.3188], ["O", 0.0693, 0.5734, 0.069]]}, "structure_after_r2scan": {"lattice_angstrom": [[11.697, -0.066, 0.154], [-0.066, 12.008, -0.002], [0.154, -0.002, 11.833]], "sites_fractional": [["O", 0.3429, 0.5056, 0.1653], ["Si", 0.5684, 0.5285, 0.9215], ["O", 0.1304, 0.4832, 0.5197], ["O", 0.1827, 0.3424, 0.7802], ["Sn", 0.086, 0.3878, 0.6579], ["O", 0.7454, 0.9884, 0.8771], ["Sn", 0.531, 0.9087, 0.4957], ["O", 0.9476, 0.4072, 0.2375], ["O", 0.6019, 0.0435, 0.1593], ["Sn", 0.6816, 0.0809, 0.3123], ["O", 0.118, 0.0664, 0.2097], ["O", 0.3831, 0.2001, 0.1174], ["O", 0.0398, 0.6219, 0.3791], ["Sn", 0.629, 0.9773, 0.0005], ["O", 0.8148, 0.1304, 0.649], ["O", 0.3328, 0.726, 0.0013], ["O", 0.71, 0.6886, 0.2513], ["Sn", 0.1547, 0.968, 0.0805], ["Si", 0.3059, 0.4811, 0.2991], ["O", 0.8115, 0.8809, 0.5549], ["O", 0.5685, 0.6008, 0.808], ["Si", 0.4326, 0.6785, 0.36], ["Sn", 0.0907, 0.7709, 0.3069], ["O", 0.2299, 0.8559, 0.3497], ["Sn", 0.6596, 0.2005, 0.6025], ["O", 0.6418, 0.9333, 0.373], ["O", 0.9574, 0.2149, 0.3528], ["O", 0.4621, 0.7128, 0.23], ["Sn", 0.758, 0.67, 0.0907], ["Sn", 0.8242, 0.371, 0.8151], ["O", 0.9813, 0.0456, 0.4924], ["O", 0.7265, 0.8561, 0.0903], ["O", 0.4734, 0.0106, 0.9119], ["O", 0.5373, 0.1598, 0.7333], ["O", 0.5566, 0.069, 0.548], ["Sn", 0.4011, 0.0999, 0.6484], ["O", 0.8384, 0.0377, 0.2446], ["Sn", 0.5578, 0.2151, 0.15], ["O", 0.062, 0.7204, 0.8589], ["Sn", 0.5797, 0.7622, 0.7849], ["O", 0.9891, 0.9245, 0.0391], ["Sn", 0.87, 0.8925, 0.1643], ["Sn", 0.9322, 0.2121, 0.5334], ["O", 0.1825, 0.424, 0.2904], ["O", 0.2367, 0.7019, 0.5917], ["O", 0.5249, 0.3713, 0.1221], ["O", 0.8033, 0.5105, 0.084], ["Sn", 0.0434, 0.451, 0.3758], ["Sn", 0.8147, 0.3223, 0.3256], ["O", 0.6997, 0.4373, 0.3441], ["O", 0.3392, 0.2003, 0.5358], ["O", 0.8596, 0.7114, 0.9543], ["O", 0.3759, 0.9533, 0.5648], ["Sn", 0.251, 0.8463, 0.5161], ["O", 0.4133, 0.2719, 0.9048], ["O", 0.6841, 0.3208, 0.7234], ["O", 0.9717, 0.8894, 0.3033], ["O", 0.1409, 0.8004, 0.1406], ["O", 0.7492, 0.7419, 0.7336], ["O", 0.9714, 0.3585, 0.9501], ["O", 0.3254, 0.9687, 0.0644], ["O", 0.6026, 0.1633, 0.9908], ["O", 0.3132, 0.6033, 0.3598], ["Sn", 0.1335, 0.0081, 0.7878], ["O", 0.637, 0.4131, 0.9129], ["O", 0.03, 0.5449, 0.702], ["Sn", 0.9955, 0.0577, 0.3223], ["Sn", 0.4512, 0.272, 0.4336], ["Sn", 0.975, 0.9025, 0.5898], ["O", 0.7567, 0.1918, 0.4478], ["O", 0.9058, 0.3866, 0.4614], ["O", 0.5998, 0.6125, 0.0312], ["O", 0.7912, 0.2238, 0.8857], ["O", 0.723, 0.2271, 0.2211], ["O", 0.2918, 0.0847, 0.7792], ["Sn", 0.1189, 0.2725, 0.9175], ["Sn", 0.3729, 0.8646, 0.9229], ["Sn", 0.8606, 0.0901, 0.811], ["Sn", 0.0819, 0.6437, 0.5685], ["O", 0.03, 0.1436, 0.8325], ["O", 0.433, 0.508, 0.963], ["O", 0.2042, 0.3584, 0.0304], ["O", 0.4235, 0.8203, 0.7662], ["O", 0.8181, 0.5291, 0.8255], ["O", 0.5686, 0.3184, 0.5335], ["O", 0.5624, 0.8255, 0.9445], ["O", 0.1476, 0.9399, 0.6312], ["O", 0.1937, 0.9072, 0.9057], ["O", 0.9623, 0.9628, 0.7512], ["Sn", 0.9169, 0.6591, 0.7969], ["Sn", 0.5858, 0.2617, 0.8594], ["Si", 0.7464, 0.7688, 0.5955], ["Sn", 0.031, 0.734, 0.0209], ["O", 0.7602, 0.662, 0.5132], ["O", 0.5277, 0.6039, 0.4179], ["O", 0.1847, 0.1251, 0.9795], ["O", 0.9533, 0.7358, 0.648], ["O", 0.6066, 0.8068, 0.6053], ["O", 0.0665, 0.8029, 0.4832], ["Sn", 0.3704, 0.3676, 0.0517], ["Sn", 0.4294, 0.6348, 0.0898], ["O", 0.9275, 0.3237, 0.6886], ["O", 0.0919, 0.2554, 0.5542], ["Sn", 0.358, 0.1185, 0.972], ["O", 0.3935, 0.3941, 0.3493], ["Sn", 0.6894, 0.5925, 0.3803], ["Sn", 0.9613, 0.4662, 0.0789], ["O", 0.4208, 0.7901, 0.4392], ["O", 0.9175, 0.7309, 0.1614], ["O", 0.5254, 0.1714, 0.3207], ["O", 0.0761, 0.5812, 0.0713]]}, "run_times": ["r²SCAN and HSE06 on the channel's crystal in our DFT code (8 atoms): 8 s on 16 vCPUs (Intel Xeon).", "melt, quench and vibrations of the glass with PET-MAD, 6 runs (111 atoms): 1,186 to 2,713 s each on 4 vCPUs (AMD EPYC, Intel Xeon).", "r²SCAN relaxation of the glass in our DFT code, 6 runs (111 atoms): 157 to 743 s each on 16 vCPUs (AMD EPYC, Intel Xeon).", "levels of the glass in our DFT code, once with HSE06 and twice with dielectric-dependent PBE0, 6 runs (111 atoms): 330 to 728 s each on 16 vCPUs (AMD EPYC, Intel Xeon).", "melt and quench of the insulator on the channel with PET-MAD, 10 runs (282 atoms): 537 to 2,251 s each on 16 vCPUs (AMD EPYC, Intel Xeon).", "r²SCAN relaxation of the stack in our DFT code, 10 runs (378 atoms): 231 to 531 s each on 16 vCPUs (Intel Xeon)."]}